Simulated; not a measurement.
{"formula": "La3Ga2AlO9", "space_group": "P-3m1", "property": "refractive index and optical absorption", "method": {"name": "r²SCAN by independent particles, moved to HSE06's gap, without excitons, local fields, phonons or spin–orbit coupling", "program": "dft", "known_error": "In our tests on 54 crystals with direct gaps over 1.2 eV, it missed the refractive index measured below the gap by 3% on average, while Abbe numbers were about a quarter too high, and absorption near the edge was often only half the measured."}, "notes": ["r²SCAN misplaces the f levels of La, so the transitions from or to them are unreliable.", "The remaining notes are on the crystal's structure and ground state.", "The gap in r²SCAN is typically 20 to 30% too narrow, by our tests."], "values": {"refractive_index_at_long_wavelengths": 2.08, "electronic_permittivity": 4.31, "refractive_index_at_589_nm": 2.12, "birefringence_at_long_wavelengths": 0.0, "birefringence_at_589_nm": 0.0, "abbe_number": 39, "onset_of_direct_absorption_at_1_per_μm_eV": 5.56, "onset_above_band_gap_eV": 0.8, "onset_of_direct_absorption_at_10_per_μm_eV": 5.63, "direct_absorption_at_589_nm_per_μm": 0, "efficiency_of_an_ideal_solar_cell_0.5_μm_thick_by_direct_absorption_percent": 0.0}, "structure": {"cell": {"a": 5.44, "c": 6.664}, "sites": [["La", "1a", 0, 0, 0], ["La", "2d", "1/3", "2/3", 0.3326], ["Ga", "2d", "1/3", "2/3", 0.8289], ["Al", "1b", 0, 0, 0.5], ["O", "3e", 0.5, 0, 0], ["O", "6i", 0.1635, 0.8365, 0.6626]], "relaxed_in": "r²SCAN", "starting_structure": "a calculated one from the Alexandria database"}, "ground_state": {"method": "r²SCAN", "program": "dft", "energy_above_hull_meV_per_atom": 27, "magnetic_order": "none"}, "notes_on_the_results": {"notes": ["Every transition is moved up by 0.87 eV, which makes the least direct gap 5.00 eV, as in HSE06. The band gap in HSE06 is 4.76 eV, and without phonons nothing is absorbed between the two.", "The transition across r²SCAN's least direct gap, at Γ, is weak: its Kane energy 2|p|²/m is 0.03 eV, as a mean over polarisations. Several states lie at each end, and the Kane energy is summed over those at one end. The first transition at that point whose mean Kane energy is 1 eV or more lies 1.20 eV higher.", "Direct absorption that is under 1 per μm, but can still matter in a thick piece, begins at the least direct gap of 5.00 eV.", "Up to 12 eV, the mean ε₂, smoothed by 0.1 eV, has peaks of 4.8 at 6.7 eV, 7.8 at 8.4 eV and 6.9 at 9.4 eV.", "The onsets share the error of HSE06's gap. In our tests on crystals other than halides to which it gave 4 to 6 eV, HSE06 missed 14 measured band gaps by 0.4 eV on average, nearly always too narrow, and 28 edges of absorption by as much, either way."]}, "run_times": {"this_property": ["HSE06 single point with band energies (15 atoms, 36 k-points, bands at 3 k-points): 19 s on 16 vCPUs (AMD EPYC).", "r²SCAN single point with independent-particle optics (15 atoms, 5×5×5 k-mesh, 134 bands, k·p interpolation between the k-points): 51 s on 4 vCPUs (AMD EPYC).", "r²SCAN single point with independent-particle optics (15 atoms, 5×5×5 k-mesh, 1 k-point for the optics, 61 empty bands): 12 s on 4 vCPUs (AMD EPYC).", "Together these used 9.3 vCPU-minutes."]}}